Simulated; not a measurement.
{"formula": "Rb2FePu3O12", "space_group": "C2/m", "property": "electric field gradients and quadrupole couplings", "method": {"name": "r²SCAN+U (U = 2.5 eV on Fe and 1 eV on Pu)", "program": "dft", "known_error": "In our tests on 74 crystals, none a known magnet or with a U, 83 quadrupole couplings lay typically 10% from the measured ones, but small ones can be far off, and in four salts with nearly degenerate d orbitals Fe's Mössbauer splittings were mostly 1.6 to 3 times too large."}, "notes": ["The gradients are for atoms at rest. Vzz is the tensor's principal value of largest size. A coupling is the size of eQVzz/h, for the isotope's tabulated quadrupole moment Q (Stone, IAEA, INDC(NDS)-0833, 2021). A site's number counts its element's sites in the structure's order.", "Spin–orbit coupling is left out, which can move the gradients at and beside Pu. In our tests it moved some heavy elements' by next to nothing, and Bi's in Bi₂Se₃ by over half.", "The gradients are those of the magnetic state, whose order, uneven filling of the orbitals or slight distortion can give a site a gradient or an asymmetry that the structure's symmetry forbids. Where it makes a site's atoms differ, the largest is given. An NQR line leaves out the hyperfine field of that order, which would split it.", "The remaining notes are on the crystal's structure and ground state.", "In our tests on oxides, the gap in r²SCAN with a U missed measured ones by 0.5 eV on average, and was about as often too wide as too narrow.", "With spin–orbit coupling a gap in r²SCAN+U is usually too narrow, so it needn't be nearer the real one than the gap without.", "r²SCAN+U can choose the wrong magnetic order, or give one to a crystal that really has none.", "With a U, an order of the d orbitals can distort a crystal far more than it really does."], "caution": "Some of these results are doubtful; see the notes after them.", "values": {"sites": {"Rb": {"Vzz_1e21_V_per_m2": -0.55, "asymmetry": 0.32, "Vzz_axis": "towards a neighbouring O", "isotope": "87Rb", "quadrupole_coupling_size_MHz": 1.78, "highest_NQR_line_MHz": 0.905}, "Fe": {"Vzz_1e21_V_per_m2": 3.84, "asymmetry": 0.2}, "Pu1": {"Vzz_1e21_V_per_m2": null}, "Pu2": {"Vzz_1e21_V_per_m2": null}, "O1": {"Vzz_1e21_V_per_m2": 5.54, "asymmetry": 0.25, "isotope": "17O", "quadrupole_coupling_size_MHz": 3.43, "highest_NQR_line_MHz": 1.02}, "O2": {"Vzz_1e21_V_per_m2": 4.7, "asymmetry": 0.48, "isotope": "17O", "quadrupole_coupling_size_MHz": 2.91, "highest_NQR_line_MHz": 0.838}, "O3": {"Vzz_1e21_V_per_m2": 7.07, "asymmetry": 0.32, "isotope": "17O", "quadrupole_coupling_size_MHz": 4.38, "highest_NQR_line_MHz": 1.29}, "O4": {"Vzz_1e21_V_per_m2": 5.51, "asymmetry": 0.4, "isotope": "17O", "quadrupole_coupling_size_MHz": 3.41, "highest_NQR_line_MHz": 0.993}}}, "structure": {"cell": {"a": 12.564, "b": 7.868, "c": 7.3, "beta": 120.85}, "sites": [["Rb", "4i", 0.3772, 0, 0.6576], ["Fe", "2a", 0, 0, 0], ["Pu", "2c", 0, 0, 0.5], ["Pu", "4e", 0.25, 0.25, 0], ["O", "4i", 0.0643, 0, 0.318], ["O", "4i", 0.3202, 0, 0.0454], ["O", "8j", 0.12, 0.1806, 0.0529], ["O", "8j", 0.1421, 0.2066, 0.6957]], "relaxed_in": "r²SCAN+U (U = 2.5 eV on Fe and 1 eV on Pu)", "starting_structure": "a calculated one from the Alexandria database"}, "ground_state": {"method": "r²SCAN+U", "program": "dft", "energy_above_hull_meV_per_atom": 101, "magnetic_order": "ferromagnetic"}, "notes_on_the_results": {"notes": ["In 10²¹ V/m², Vzz comes out as +56.1 (asymmetry 0.24) at Pu1 and −38.9 (asymmetry 0.33) at Pu2. That isn't given as a value, since the f shell may be partly filled, and this calculation can't be relied on for which of its orbitals are filled.", "The remaining notes are on the crystal's structure and ground state.", "The crystal's relaxation began in space group R-3m with 18 atoms in the primitive cell, and didn't keep that symmetry.", "The ground state's moments on plutonium are the spins alone, without the orbital moments that spin–orbit coupling brings. The real moments on plutonium, and their order, may be quite different, or they may vanish.", "The electrons with a U may settle in several states, and this is the lowest that a search found in this cell."]}, "run_times": {"this_property": ["r²SCAN+U single point with electric field gradients (18 atoms, 192 k-points, spin-polarised): 95 s on 16 vCPUs (Intel Xeon)."]}}